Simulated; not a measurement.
{"formula": "Sr2Pt3ZnGa4", "space_group": "P-4m2", "property": "electric field gradients and quadrupole couplings", "method": {"name": "r²SCAN", "program": "dft", "known_error": "These runs use's own PAW data, which differ from the ground state's."}, "notes": ["The gradients are for atoms at rest. Vzz is the tensor's principal value of largest size. A coupling is the size of eQVzz/h, for the isotope's tabulated quadrupole moment Q (Stone, IAEA, INDC(NDS)-0833, 2021). A site's number counts its element's sites in the structure's order.", "Spin–orbit coupling is left out, which can move the gradients at and beside Pt. In our tests it moved some heavy elements' by next to nothing, and Bi's in Bi₂Se₃ by over half."], "caution": "Some of these results are doubtful; see the notes after them.", "values": {"sites": {"Sr": {"Vzz_1e21_V_per_m2": 2.79, "asymmetry": 0.36, "isotope": "87Sr", "quadrupole_coupling_size_MHz": 20.6, "highest_NQR_line_MHz": 3.39}, "Pt1": {"Vzz_1e21_V_per_m2": 13.1, "asymmetry": 0.0, "Vzz_axis": "along c"}, "Pt2": {"Vzz_1e21_V_per_m2": -6.78, "asymmetry": 0.02, "Vzz_axis": "along c (towards a neighbouring Ga)"}, "Zn": {"Vzz_1e21_V_per_m2": 0.93, "asymmetry": 0.0, "isotope": "67Zn", "quadrupole_coupling_size_MHz": 2.74, "highest_NQR_line_MHz": 0.821}, "Ga1": {"Vzz_1e21_V_per_m2": -1.17, "asymmetry": 0.0, "isotope": "69Ga", "quadrupole_coupling_size_MHz": 4.84, "highest_NQR_line_MHz": 2.42}, "Ga2": {"Vzz_1e21_V_per_m2": -1.95, "asymmetry": 0.0, "isotope": "69Ga", "quadrupole_coupling_size_MHz": 8.07, "highest_NQR_line_MHz": 4.03}, "Ga3": {"Vzz_1e21_V_per_m2": 2.2, "asymmetry": 0.8, "isotope": "69Ga", "quadrupole_coupling_size_MHz": 9.08, "highest_NQR_line_MHz": 5.0}}}, "structure": {"cell": {"a": 4.379, "c": 10.371}, "sites": [["Sr", "2g", 0, 0.5, 0.249], ["Pt", "1a", 0, 0, 0], ["Pt", "2g", 0, 0.5, 0.6273], ["Zn", "1b", 0.5, 0.5, 0], ["Ga", "1c", 0.5, 0.5, 0.5], ["Ga", "1d", 0, 0, 0.5], ["Ga", "2g", 0, 0.5, 0.8719]], "relaxed_in": "r²SCAN", "starting_structure": "a calculated one from the Alexandria database"}, "ground_state": {"method": "r²SCAN", "program": "dft", "energy_above_hull_meV_per_atom": 13, "magnetic_order": "none"}, "notes_on_the_results": {"notes": ["By Löwdin's projections in the DFT code, Pt1's d orbitals hold 9.09 electrons, and dxy + dx²−y² − (dxz + dyz)/2 − dz² is −0.02, with z along the axis of Vzz; Pt2's d orbitals hold 9.03 electrons, and dxy + dx²−y² − (dxz + dyz)/2 − dz² is 0.00, with z along the axis of Vzz. These counts move charge from anions to cations, so they compare only between sites with like neighbours, and to about 0.03 electron. A positive imbalance makes Vzz more positive, but uneven p orbitals, which aren't counted, often outweigh it.", "The gradient at Pt1 and Pt2 is what is left of large parts that cancel.", "At Sr, Zn, Ga1, Ga2 and Ga3, a coarser mesh of k-points may change the gradient by up to a quarter, or by 0.04 × 10²¹ V/m² where it is small.", "We haven't compared a gradient at Pt1 and Pt2 with measurement, so the known error doesn't cover it."]}, "run_times": {"this_property": ["r²SCAN single point with electric field gradients (10 atoms, 1,960 k-points): 1.7 min on 4 vCPUs (Intel Xeon).", "r²SCAN single point with electric field gradients on a coarser k-mesh as a check (10 atoms, 968 k-points): 1.7 min on 4 vCPUs (Intel Xeon).", "r²SCAN single point (10 atoms, 432 k-points): 41 s on 4 vCPUs (AMD EPYC).", "Together these used 16 vCPU-minutes."]}}